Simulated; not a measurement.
{"material": "ScPd3", "space_group": "Pm-3m (221)", "method": "Plane-wave PAW DFT in our DFT code, on a perfect, fully ordered crystal, which may really be disordered, or stable only at another pressure or temperature. The main method, r²SCAN, relaxed it at 0 K within its space group, and searched its primitive cell for a lower electronic or magnetic state. Its Fermi surface is in r²SCAN, PBEsol, LAK (the meta-GGA of Lebeda, Aschebrock and Kümmel), HSE06 and r²SCAN with spin–orbit coupling, all from that structure and any moments, with no further search. Spin–orbit coupling is left out unless it's named. The interpolated bands were cut into sheets at a row of energies, for a thermal mean at 295 K, and Chambers's formula was summed over the electrons' semiclassical orbits on them, without magnetic breakdown. Except in any section on phonons, the scattering isn't calculated. Every state is assumed to have either the same mean free path λ or the same relaxation time, whose size then cancels from the weak-field Hall coefficient. In r²SCAN, PBEsol and LAK the sheets are the program's coarser ones, since the run with the usual ones failed. The Hall tensors for assumed scattering in r²SCAN, PBEsol and LAK, at 295 K, and any bands' parts of them, come instead from further runs, in which our own code summed the weak-field limit of Chambers's formula over the sheets' triangles, with no orbits. Those sheets were cut at the usual accuracy, though in r²SCAN and PBEsol without the program's optional refinement.", "definitions": "The Hall tensor R is that of E = (R B) × J, and is negative for electrons. Its mean is a third of its trace. The Hall density is 1/|eR|, from that mean, and counts the carriers only for a single round pocket. ρλ is the resistivity times an equal path, and its mean is that of the mean conductivity. The Hall mobility is the size of the mean R over the mean resistivity, so in an anisotropic metal it mixes directions. It's left out where the anisotropy is extreme, or puts it above the mobility for every choice of axes. The ballistic conductance is per area of the named plane. x lies along a, y in the plane of a and b, and z at right angles to both.", "tests": "Our tests, as shares of a Hall tensor's largest component (or of 0.5e-10 m³/C, if that is more), for assumed scattering: in the main method, finer meshes and sheets moved about 4,000 metals' tensors at 0 K by a median 0.3%, about one in 100 by over 10%, and the worst by 56%. Our own sum over the triangles stands in for the orbits where the usual sheets failed, where ρλ differs over tenfold between directions, or where the tensors at 0 and 295 K lie very far apart. In PBEsol, VASP with BoltzTraP2 repeated 131 cells of up to 8 atoms within a median 2.5% for equal paths and 5% for equal times, though a tenth were over about 20% off, and the worst 73%. The finer settings moved the mean transverse magnetoresistance at 100 T nm by a median 0.3% of itself and up to 20%, where it's over 0.001%. HSE06's k-mesh is twice as coarse as the others', and neither it nor the phonons' meshes were tested.", "lab_check": "Our Hall coefficients missed their lab check, which was fixed beforehand for equal paths. In 15 nonmagnetic compounds at room temperature, two of them silicides and none an aluminide, the main method's differed from the measured ones by a median 59%, with one sign wrong, and 5 of 14 elements' signs were wrong too. For equal times the compounds' differed by 57%, with no sign wrong. With the phonons' own scattering they differed by 39%, with no sign wrong, in the 14 that gave a value. Most of the measurements are of films or were read off figures, and three doubtful ones were left out. Other studies of three of our worst misses, which we looked for only afterwards, differ from those used by up to tenfold and lie nearer to ours, so these figures may overstate our errors up to twofold.", "series": ["The Pd–Sc system: Hall coefficients", "Crystals in Pm-3m with 3 Pd and 1 X in the primitive cell: Hall coefficients", "Crystals in Pm-3m with 1 Sc and 3 X in the primitive cell: Hall coefficients"], "with_the_phonons'_scattering": {"method": "The linearised Boltzmann equation was solved at 295 K, at each functional's own 0 K lattice and without spin–orbit coupling, with harmonic phonons and their couplings from density-functional perturbation theory. It leaves out thermal expansion, anharmonicity, defects and all other scattering. The mean free path is ρλ over the resistivity, averaged over three axes.", "by_method": {"r²SCAN": {"Hall_coefficient_1e-10_m3_C": 0.329, "resistivity_uohm_cm": 11.1, "mean_free_path_nm": 10.8, "Hall_mobility_cm2_V_s": 3.0, "cell_lengths_A": [3.974, 3.974, 3.974]}, "PBEsol": {"Hall_coefficient_1e-10_m3_C": 0.558, "resistivity_uohm_cm": 11.4, "mean_free_path_nm": 9.77, "Hall_mobility_cm2_V_s": 4.9, "cell_lengths_A": [3.942, 3.942, 3.942]}, "RPBE": {"Hall_coefficient_1e-10_m3_C": 0.416, "resistivity_uohm_cm": 12.5, "mean_free_path_nm": 9.91, "Hall_mobility_cm2_V_s": 3.3, "cell_lengths_A": [4.045, 4.045, 4.045]}}, "the_resistivity's_lab_check": "This method missed its lab check. At room temperature the main method differed from the measured phonon-limited resistivities of 10 compounds by a factor of 1.6 on average (7 too low). Studies of one compound can differ by 70%. It differed from 16 less certain values, most of which include defects' resistance, by a factor of 1.9 on average (15 too low)."}, "Hall_coefficient_at_295_K_for_assumed_scattering_1e-10_m3_C": {"r²SCAN": {"equal_mean_free_paths": 2.78, "equal_relaxation_times": 1.27}, "PBEsol": {"equal_mean_free_paths": 2.62, "equal_relaxation_times": 1.42}, "LAK": {"equal_mean_free_paths": 2.64, "equal_relaxation_times": 1.2}, "HSE06": {"equal_mean_free_paths": 1.36, "equal_relaxation_times": 0.842}, "r²SCAN with spin–orbit coupling": {"equal_mean_free_paths": 2.62, "equal_relaxation_times": 1.46}}, "its_mean_for_equal_paths": {"sign": "All 5 methods with a value have it positive, though they share that assumption.", "range_across_methods_1e-10_m3_C": 1.42, "as_percent_of_their_mean_size": 59.0}, "from_that_mean": {"r²SCAN": {"sign": "as of holes", "Hall_density_1e22_per_cm3": 2.24, "Hall_density_per_atom": 0.352, "Hall_mobility_for_each_nm_of_path_cm2_V_s": 2.33}, "PBEsol": {"sign": "as of holes", "Hall_density_1e22_per_cm3": 2.39, "Hall_density_per_atom": 0.374, "Hall_mobility_for_each_nm_of_path_cm2_V_s": 2.29}, "LAK": {"sign": "as of holes", "Hall_density_1e22_per_cm3": 2.36, "Hall_density_per_atom": 0.371, "Hall_mobility_for_each_nm_of_path_cm2_V_s": 1.95}, "HSE06": {"sign": "as of holes", "Hall_density_1e22_per_cm3": 4.57, "Hall_density_per_atom": 0.717, "Hall_mobility_for_each_nm_of_path_cm2_V_s": 0.913}, "r²SCAN with spin–orbit coupling": {"sign": "as of holes", "Hall_density_1e22_per_cm3": 2.38, "Hall_density_per_atom": 0.374, "Hall_mobility_for_each_nm_of_path_cm2_V_s": 2.16}}, "by_band_in_r²SCAN_for_equal_paths": {"about": "The bands near the Fermi level, upwards in energy, but for those with next to no part. Two that a screw axis sticks together on a face of the zone count as one.", "bands": [{"percent_of_the_conductivity": 0.8, "part_of_the_mean_Hall_coefficient_1e-10_m3_C": 0.149}, {"percent_of_the_conductivity": 0.8, "part_of_the_mean_Hall_coefficient_1e-10_m3_C": 0.157}, {"percent_of_the_conductivity": 19.9, "part_of_the_mean_Hall_coefficient_1e-10_m3_C": 1.54}, {"percent_of_the_conductivity": 78.5, "part_of_the_mean_Hall_coefficient_1e-10_m3_C": 0.936}]}, "magnetoresistance": {"about": "The rise of the resistivity in a field, in % and to no finer than 0.001, for equal paths. It depends only on the field times the path. A mean is over fields and currents along x, y and z. These values have no lab check.", "transverse_mean": {"r²SCAN": {"100 T nm": 0.96, "1000 T nm": 27.0}, "PBEsol": {"100 T nm": 1.0, "1000 T nm": 28.0}, "LAK": {"100 T nm": 0.71, "1000 T nm": 21.0}, "HSE06": {"100 T nm": 0.27, "1000 T nm": 15.0}, "r²SCAN with spin–orbit coupling": {"100 T nm": 0.69, "1000 T nm": 26.0}}, "longitudinal_mean": {"r²SCAN": {"100 T nm": 0.39, "1000 T nm": 9.8}, "PBEsol": {"100 T nm": 0.46, "1000 T nm": 11.0}, "LAK": {"100 T nm": 0.25, "1000 T nm": 8.5}, "HSE06": {"100 T nm": 0.17, "1000 T nm": 8.6}, "r²SCAN with spin–orbit coupling": {"100 T nm": 0.26, "1000 T nm": 9.6}}}, "Fermi_surface": {"r²SCAN": {"rho_lambda_1e-16_ohm_m2": 12.0, "mean_speed_1e5_m_s": 5.84, "ballistic_conductance_1e15_S_m2": {"(001)": 0.58, "(110)": 0.628, "(111)": 0.66}}, "PBEsol": {"rho_lambda_1e-16_ohm_m2": 11.4, "mean_speed_1e5_m_s": 5.23, "ballistic_conductance_1e15_S_m2": {"(001)": 0.603, "(110)": 0.658, "(111)": 0.692}}, "LAK": {"rho_lambda_1e-16_ohm_m2": 13.6, "mean_speed_1e5_m_s": 6.6, "ballistic_conductance_1e15_S_m2": {"(001)": 0.514, "(110)": 0.552, "(111)": 0.583}}, "HSE06": {"rho_lambda_1e-16_ohm_m2": 14.9, "mean_speed_1e5_m_s": 8.27, "ballistic_conductance_1e15_S_m2": {"(001)": 0.473, "(110)": 0.5, "(111)": 0.528}}, "r²SCAN with spin–orbit coupling": {"rho_lambda_1e-16_ohm_m2": 12.1, "mean_speed_1e5_m_s": 5.62, "ballistic_conductance_1e15_S_m2": {"(001)": 0.575, "(110)": 0.619, "(111)": 0.649}}}, "at_0_K": {"Hall_coefficient_1e-10_m3_C": {"r²SCAN": {"equal_mean_free_paths": 2.77, "equal_relaxation_times": 1.26}}, "largest_change_of_a_component_with_finer_meshes_and_sheets_in_r²SCAN": {"equal_mean_free_paths": {"1e-10_m3_C": 0.01, "percent_of_the_largest_component": 0.3}, "equal_relaxation_times": {"1e-10_m3_C": 0.005, "percent_of_the_largest_component": 0.4}}}, "copper_calculated_likewise": {"Hall_coefficient_at_295_K_1e-10_m3_C": {"with_the_phonons'_scattering": {"r²SCAN": -0.399, "PBEsol": -0.389, "RPBE": -0.477}, "equal_mean_free_paths": {"r²SCAN": -0.357, "PBEsol": -0.358, "LAK": -0.35, "HSE06": -0.375}, "equal_relaxation_times": {"r²SCAN": -0.452, "PBEsol": -0.453, "LAK": -0.444, "HSE06": -0.472}}, "transverse_magnetoresistance_at_100_T_nm_percent": {"r²SCAN": 0.027, "PBEsol": 0.027, "LAK": 0.027, "HSE06": 0.028}}, "structure_in_r²SCAN": {"conventional_cell": {"lengths_A": [3.9737, 3.9737, 3.9737], "angles_deg": [90.0, 90.0, 90.0]}, "primitive_vectors_A": [[3.9737, 0.0, 0.0], [0.0, 3.9737, 0.0], [0.0, 0.0, 3.9737]], "fractional_sites": [["Sc", 0.0, 0.0, 0.0], ["Pd", 0.0, 0.5, 0.5], ["Pd", 0.5, 0.0, 0.5], ["Pd", 0.5, 0.5, 0.0]]}, "run_times": ["r²SCAN relaxation of the crystal, with a search for lower electronic states, in our DFT code (4 atoms): 29 s on 32 vCPUs (AMD EPYC 9755).", "r²SCAN Fermi sheets at 295 K, with their orbits in a magnetic field, in our DFT code, in which at least one calculation stopped for want of memory: 13 s on 16 vCPUs (AMD EPYC).", "r²SCAN Fermi sheets at 295 K, with their orbits in a magnetic field, in our DFT code (4 atoms): 82 s on 16 vCPUs (Intel Xeon).", "r²SCAN Fermi sheets at 0 K, with their orbits in a magnetic field, in our DFT code, 2 runs (4 atoms): 15 to 34 s each on 16 vCPUs (AMD EPYC).", "PBEsol Fermi sheets at 295 K, with their orbits in a magnetic field, in our DFT code, in which at least one calculation stopped for want of memory: 28 s on 16 vCPUs (Intel Xeon).", "PBEsol Fermi sheets at 295 K, with their orbits in a magnetic field, in our DFT code (4 atoms): 42 s on 16 vCPUs (AMD EPYC 9755).", "LAK Fermi sheets at 295 K, with their orbits in a magnetic field, in our DFT code, in which at least one calculation stopped for want of memory: 17 s on 16 vCPUs (AMD EPYC).", "LAK Fermi sheets at 295 K, with their orbits in a magnetic field, in our DFT code (4 atoms): 56 s on 16 vCPUs (AMD EPYC 9755).", "HSE06 Fermi sheets at 295 K, with their orbits in a magnetic field, in our DFT code (4 atoms): 137 s on 16 vCPUs (Intel Xeon).", "r²SCAN with spin–orbit coupling Fermi sheets at 295 K, with their orbits in a magnetic field, in our DFT code (4 atoms): 68 s on 16 vCPUs (AMD EPYC).", "r²SCAN phonons and their Hall coefficient, in our DFT code (4 atoms): 1,412 s on 32 vCPUs (AMD EPYC).", "PBEsol relaxation of the crystal, with a search for lower electronic states, in our DFT code (4 atoms): 62 s on 32 vCPUs (AMD EPYC 9755).", "PBEsol phonons and their Hall coefficient, in our DFT code (4 atoms): 760 s on 32 vCPUs (Intel Xeon).", "RPBE relaxation of the crystal, with a search for lower electronic states, in our DFT code (4 atoms): 40 s on 32 vCPUs (Intel Xeon).", "RPBE phonons and their Hall coefficient, in our DFT code (4 atoms): 877 s on 32 vCPUs (AMD EPYC 9755).", "r²SCAN Fermi sheets at 295 K, for the sum over their triangles, in our DFT code (4 atoms): 23 s on 16 vCPUs (Intel Xeon).", "PBEsol Fermi sheets at 295 K, for the sum over their triangles, in our DFT code (4 atoms): 23 s on 16 vCPUs (Intel Xeon).", "LAK Fermi sheets at 295 K, for the sum over their triangles, in our DFT code, 2 runs (4 atoms): 10 to 193 s each on 16 vCPUs (AMD EPYC)."]}